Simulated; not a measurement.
{"formula": "Ca4LaGa5", "space_group": "P4/mmm", "property": "Bader charges", "method": {"name": "r²SCAN, with Bader's analysis of the density", "program": "our DFT code", "known_error": "In our tests on over 100 crystals, our DFT code's and VASP's mean charges of an element differed by 0.01 e in the median, and by about 0.3 e at most, in perchlorates, where our DFT code's match a calculation with all the electrons."}, "notes": ["Sites are numbered by element in the order of the structure's list, and are given only where an element's atoms differ by 0.05 e or more.", "A Bader charge is not an oxidation state: in a salt it's usually smaller, and in an alloy it also counts how the atoms share the space.", "Our own script averages the atoms' charges, and gives any maximum of the density on a bond between two like atoms of a non-metal or metalloid to those atoms.", "Electrons between the atoms, as in an electride, count as an atom's unless the density has a maximum there."], "values": {"mean_charges_e": {"Ca": 1.3, "La": 1.17, "Ga": -1.28}, "charges_of_unlike_sites_e": {"Ga1": -1.3, "Ga2": -1.23, "Ga3": -1.32}, "mean_basin_volumes_Å3": {"Ca": 14.8, "La": 24.7, "Ga": 32.8}}, "structure": {"cell": {"a": 3.675, "c": 18.364}, "sites": [["Ca", "2g", 0, 0, 0.2053], ["Ca", "2g", 0, 0, 0.4014], ["La", "1a", 0, 0, 0], ["Ga", "1d", 0.5, 0.5, 0.5], ["Ga", "2h", 0.5, 0.5, 0.1067], ["Ga", "2h", 0.5, 0.5, 0.3023]], "relaxed_in": "r²SCAN", "starting_structure": "a calculated one from the Alexandria database"}, "ground_state": {"method": "r²SCAN", "program": "our DFT code", "energy_above_hull_meV_per_atom": 81, "magnetic_order": "none"}, "run_times": {"this_property": ["Our DFT code, r²SCAN single point with Bader charges (10 atoms, 392 k-points): 40 s on 4 vCPUs (AMD EPYC)."]}}